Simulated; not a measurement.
{"formula": "Sr2BrCl3", "space_group": "Amm2", "property": "spin–orbit splittings at the band edges", "method": {"name": "r²SCAN with spin–orbit coupling", "program": "dft", "known_error": "In our tests on 11 semiconductors with no atom heavier than tellurium, r²SCAN's split-off energies were typically 5% under the measured ones (in Carrier and Wei, arXiv:cond-mat/0403409), while its gaps are usually too narrow, and its spin splittings have had only one test against measurement (Sakano et al., arXiv:1205.3005)."}, "notes": ["The bands, and so the gap, were made self-consistent with spin–orbit coupling, with no atom moved.", "The remaining notes are on the crystal's structure and ground state.", "The gap of a halide in r²SCAN+rVV10 is typically 25 to 35% too narrow, by our tests."], "caution": "Some of these results are doubtful; see the notes after them.", "values": {"r²SCAN_gap_without_the_coupling_eV": 5.54, "r²SCAN_gap_with_the_coupling_eV": 5.49, "valence_top_at": "Γ", "conduction_bottom_at": "Γ", "valence_spin_splitting_meV": 0, "valence_spin_splitting_coefficient_α_eV_Å": "under 0.05", "conduction_spin_splitting_meV": 0, "conduction_spin_splitting_coefficient_α_eV_Å": "under 0.05"}, "structure": {"cell": {"a": 4.507, "b": 9.364, "c": 9.741}, "sites": [["Sr", "2a", 0, 0, 0], ["Sr", "2b", 0.5, 0, 0.4812], ["Br", "2a", 0, 0, 0.6898], ["Cl", "2a", 0, 0, 0.2958], ["Cl", "4e", 0.5, 0.1941, 0.9983]], "relaxed_in": "r²SCAN+rVV10", "starting_structure": "a calculated one from the Alexandria database"}, "ground_state": {"method": "r²SCAN+rVV10", "program": "dft", "energy_above_hull_meV_per_atom": 94, "magnetic_order": "none"}, "notes_on_the_results": {"notes": ["Without the coupling, the valence edge at Γ has three levels within 429 meV. With it, the second pair of levels there lies 341 meV lower than the first, and the third 570 meV lower. The closest fit to one threefold level has a split-off energy of 286 meV. That doesn't count as a value, since levels so far apart may be unrelated, and fit by chance.", "Without the coupling, the conduction edge isn't a threefold level that lies clear of the other bands, so it gets no split-off energy.", "Spins at the valence edge: the band's two branches lie within 1 meV of each other. Near Γ they have no splitting that is linear in k, or one with a coefficient under 0.05 eV Å. The fit gives about 0.038, which is too small to be resolved here.", "Spins at the conduction edge: the band's two branches lie within 1 meV of each other. Near Γ they have no splitting that is linear in k, or one with a coefficient under 0.05 eV Å."]}, "run_times": {"this_property": ["r²SCAN single point, 2 runs (6 atoms): 6 s (48 k-points) and 11 s (180 k-points) on 4 vCPUs (Intel Xeon).", "r²SCAN single point with band energies, 2 runs (6 atoms, 48 k-points): 6 s (bands at 4 k-points) and 19 s (bands at 68 k-points) on 4 vCPUs (Intel Xeon).", "r²SCAN+SOC single point with band energies (6 atoms, 48 k-points, with a search for the band edges over many further k-points): 19 s on 16 vCPUs (Intel Xeon).", "Together these used 7.9 vCPU-minutes."]}}